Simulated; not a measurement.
{"material": "amorphous Lu₀.₆Ta₀.₄O₁.₉ on monolayer WSe₂", "family": "amorphous insulators on monolayer channels", "design": {"channel": "WSe2", "host": "Lu", "guest": "Ta", "share": 0.4, "nitrogen": 0}, "what": "one periodic stack of amorphous Lu₀.₆Ta₀.₄O₁.₉ and monolayer WSe₂, with two interfaces", "formula": "Lu24Ta16W12H8O80Se24", "method": "A stack is periodic, with one perfect trigonal prismatic sheet of 12 formula units between the two faces of a film of the insulator. The film was melted and quenched alone by the learned potential PET-MAD, with every mass set to 25 u, and four hydrogens on each face, which extra anions balance (two H₂O in an oxide). Restraints kept it within 21 Å, the anions apart, and each hydrogen on an anion near its face. That potential, with D3's dispersion, laid the sheet on the film and set the stack's height. Then r²SCAN+rVV10 relaxed its atoms for up to about eight steps at Γ, and r²SCAN at one other k-point lined up the sheet and the film's middle by the potentials at their atoms. The insulator's edges are medians over 6 cells of the glass alone, which PET-MAD quenched and r²SCAN relaxed. They are from PBE0 with 1/ε∞ of exact exchange, in one snapshot of PET-MAD's zero-point and 300 K vibrations. The sheet is cut from the 2H crystal, as r²SCAN+rVV10 relaxes that. Its edges are the free sheet's in HSE06, each moved as spin–orbit coupling moves r²SCAN's. The code is our DFT code, but for the crystal, the spin–orbit shifts and the glass's ε∞, which are VASP's.", "check_against_measurements": {"summary": "This method failed its check, against 20 barriers for holes by photoemission on MoS₂ and WS₂ of one or more layers. A change of insulator was 1.31 eV off (root mean square), where 0.5 was allowed and predicting no change gives 1.28. The values were 1.0 eV off, and the worst, one each of TiO₂ and ZnO, 2.5 eV. Three changes of channel on silica were 0.95 eV off, against 0.57. Six conduction edges by internal photoemission were from 0.4 eV too low to 1.4 eV too high. These figures are from before hydrogen was tethered to the anions in the melt. The channel's gap, which the barrier for electrons subtracts, is unchecked, as are the density, the permittivity and the bonds.", "properties": {}}, "caveats": ["The barriers rest on the dipoles of the film's faces, which the potential and the assumed amount of hydrogen set, and the standard errors leave that out. The potential feels no long-range field, and nothing keeps a film unpolarised. So a stack's barriers are for the film's middle, between faces whose own can differ by 2 eV. An insulator that is grown on a sheet may meet it quite differently, and its screening of the sheet's gap isn't included.", "A stack has a gap if r²SCAN gives it over 0.3 eV at its one k-point. The others are averaged in, and the mean is unsound if they are the majority.", "By our own rule, a cell is partly crystallised if its cations' strongest Bragg peak is over half a perfect crystal's. Glassy ones have 0.15 to 0.4 of it, and some lie between.", "The hybrid's gaps of these glasses can miss those of real films by about 2 eV either way. Silica's is 9.9 eV against a measured 8.9 (Afanas'ev and Stesmans, 2000).", "The quick quench leaves defects in some films, such as molecules of water, or silicon with under four anions."], "this_stack": {"electron_barrier_ev": 1.979, "hole_barrier_ev": 2.202, "r2scan_gap_at_one_k_point_ev": 2.245}, "mean_of_all_stacks": {"electron_barrier_ev": 1.62, "hole_barrier_ev": 2.561, "percent_with_a_gap": 100.0}, "partly_crystallised": false, "strongest_bragg_peak_of_the_cations": 0.322, "closest_pair_across_without_hydrogen": {"atoms": "Se–O", "angstrom": 3.03}, "hydrogens_on_no_anion": 0, "oxygens_with_two_or_more_hydrogens": 2, "quench_ps": 14.4, "structure_from_learned_potential": {"lattice_angstrom": [[11.424, 0.0, 0.0], [-5.712, 9.894, 0.0], [0.0, 0.0, 24.223]], "sites_fractional": [["W", 0.1634, 0.6498, 0.0766], ["Se", 0.8311, 0.3157, 0.0083], ["Se", 0.829, 0.3162, 0.1454], ["W", 0.3286, 0.9815, 0.0762], ["Se", 0.9971, 0.6493, 0.0079], ["Se", 0.9963, 0.6491, 0.1453], ["W", 0.1622, 0.1469, 0.0767], ["Se", 0.8304, 0.8164, 0.008], ["Se", 0.8295, 0.815, 0.1459], ["W", 0.3278, 0.4804, 0.0761], ["Se", 0.9957, 0.1488, 0.0086], ["Se", 0.9957, 0.1479, 0.1458], ["W", 0.4959, 0.8163, 0.0769], ["Se", 0.1616, 0.4814, 0.0081], ["Se", 0.1644, 0.4841, 0.1456], ["W", 0.4987, 0.3162, 0.0756], ["Se", 0.1621, 0.9812, 0.0075], ["Se", 0.163, 0.9815, 0.1455], ["W", 0.6654, 0.6482, 0.0767], ["Se", 0.3287, 0.3141, 0.0076], ["Se", 0.332, 0.3151, 0.1432], ["W", 0.8288, 0.9812, 0.0773], ["Se", 0.4969, 0.6483, 0.0096], ["Se", 0.4959, 0.6464, 0.1438], ["W", 0.6633, 0.149, 0.0764], ["Se", 0.3298, 0.8152, 0.0077], ["Se", 0.3294, 0.8162, 0.1452], ["W", 0.8296, 0.4827, 0.0765], ["Se", 0.4965, 0.1479, 0.0073], ["Se", 0.4957, 0.1486, 0.1442], ["W", 0.9961, 0.8158, 0.0768], ["Se", 0.6648, 0.483, 0.007], ["Se", 0.6633, 0.4814, 0.1454], ["W", 0.9965, 0.3159, 0.0776], ["Se", 0.6632, 0.9818, 0.0081], ["Se", 0.6617, 0.9818, 0.1452], ["O", 0.1741, 0.3954, 0.5456], ["Ta", 0.8435, 0.4427, 0.7587], ["Lu", 0.2083, 0.8579, 0.4721], ["O", 0.0709, 0.0904, 0.7584], ["O", 0.0704, 0.9484, 0.6565], ["O", 0.3425, 0.6599, 0.4943], ["O", 0.8866, 0.1903, 0.8194], ["O", 0.7714, 0.9551, 0.6161], ["O", 0.9746, 0.538, 0.8114], ["O", 0.7952, 0.7974, 0.6901], ["Ta", 0.6133, 0.849, 0.3074], ["O", 0.6997, 0.2809, 0.7983], ["Lu", 0.9219, 0.7905, 0.3331], ["O", 0.2629, 0.0676, 0.4387], ["O", 0.7579, 0.0229, 0.2864], ["Lu", 0.5097, 0.2317, 0.7227], ["Ta", 0.6678, 0.6338, 0.5108], ["O", 0.4969, 0.7637, 0.2498], ["O", 0.4669, 0.5625, 0.7755], ["Lu", 0.0466, 0.2733, 0.7583], ["Lu", 0.918, 0.5319, 0.5704], ["Lu", 0.4761, 0.8032, 0.4285], ["O", 0.0211, 0.9875, 0.3008], ["O", 0.7733, 0.5993, 0.3682], ["Ta", 0.2948, 0.7082, 0.561], ["O", 0.1865, 0.5848, 0.6186], ["O", 0.5594, 0.8224, 0.7076], ["Lu", 0.3935, 0.0122, 0.3702], ["O", 0.3635, 0.0516, 0.7605], ["Ta", 0.0334, 0.3552, 0.3727], ["Lu", 0.4229, 0.9101, 0.7318], ["Lu", 0.2058, 0.1624, 0.6614], ["O", 0.9662, 0.4926, 0.3825], ["O", 0.4408, 0.9727, 0.4542], ["O", 0.8474, 0.6521, 0.515], ["O", 0.7189, 0.7659, 0.3164], ["Ta", 0.1099, 0.6602, 0.3557], ["Ta", 0.0559, 0.788, 0.688], ["O", 0.276, 0.7867, 0.3907], ["Ta", 0.7285, 0.1324, 0.7797], ["O", 0.3073, 0.0923, 0.3098], ["O", 0.1435, 0.4111, 0.4387], ["Ta", 0.8889, 0.9309, 0.746], ["Lu", 0.8511, 0.551, 0.439], ["O", 0.1297, 0.6862, 0.5305], ["Lu", 0.976, 0.3133, 0.5022], ["O", 0.6002, 0.9009, 0.5018], ["Lu", 0.7207, 0.1546, 0.3487], ["Lu", 0.3497, 0.5675, 0.2812], ["O", 0.1036, 0.2402, 0.3531], ["O", 0.5303, 0.9492, 0.3437], ["O", 0.7132, 0.9475, 0.4018], ["O", 0.6804, 0.4414, 0.7302], ["O", 0.5433, 0.5834, 0.6666], ["O", 0.5661, 0.6599, 0.452], ["O", 0.9289, 0.5932, 0.7058], ["O", 0.4469, 0.4621, 0.3011], ["Lu", 0.7395, 0.5857, 0.6631], ["Lu", 0.48, 0.264, 0.4477], ["O", 0.2347, 0.6406, 0.8957], ["O", 0.2227, 0.1104, 0.8749], ["Lu", 0.1891, 0.9956, 0.8083], ["Lu", 0.981, 0.1371, 0.2785], ["O", 0.326, 0.2631, 0.5109], ["Ta", 0.5594, 0.0446, 0.5311], ["O", 0.7122, 0.7093, 0.5894], ["Ta", 0.1418, 0.3961, 0.6234], ["O", 0.0361, 0.7461, 0.4085], ["O", 0.8876, 0.3227, 0.7233], ["Lu", 0.2972, 0.273, 0.3322], ["Lu", 0.3373, 0.4619, 0.4826], ["Ta", 0.1804, 0.6512, 0.8274], ["O", 0.7076, 0.4421, 0.6024], ["O", 0.7681, 0.1344, 0.5121], ["O", 0.878, 0.2301, 0.4145], ["O", 0.6219, 0.1165, 0.7097], ["O", 0.1525, 0.4455, 0.8145], ["O", 0.6381, 0.473, 0.465], ["O", 0.3676, 0.8983, 0.5527], ["O", 0.483, 0.7258, 0.8868], ["O", 0.7772, 0.8575, 0.8042], ["O", 0.0069, 0.841, 0.7559], ["O", 0.3, 0.3717, 0.6303], ["Ta", 0.6215, 0.7865, 0.6407], ["Ta", 0.1502, 0.1047, 0.5012], ["O", 0.0592, 0.7265, 0.298], ["O", 0.1952, 0.3156, 0.2574], ["O", 0.9938, 0.113, 0.4757], ["O", 0.4093, 0.1965, 0.645], ["O", 0.2268, 0.8166, 0.689], ["O", 0.396, 0.3778, 0.4071], ["Lu", 0.5786, 0.571, 0.3709], ["O", 0.213, 0.461, 0.7065], ["O", 0.9166, 0.2812, 0.3083], ["O", 0.3495, 0.3008, 0.7311], ["O", 0.0396, 0.227, 0.6644], ["O", 0.9487, 0.342, 0.597], ["Ta", 0.786, 0.9953, 0.4719], ["O", 0.6259, 0.1995, 0.2711], ["O", 0.1063, 0.1119, 0.5748], ["O", 0.1714, 0.8083, 0.8311], ["Lu", 0.8028, 0.1515, 0.6465], ["O", 0.5395, 0.2003, 0.5221], ["O", 0.5658, 0.2046, 0.3821], ["O", 0.5023, 0.5097, 0.5444], ["O", 0.1756, 0.5382, 0.3282], ["Lu", 0.4984, 0.3273, 0.5786], ["O", 0.4692, 0.688, 0.3536], ["O", 0.0874, 0.9207, 0.5167], ["O", 0.4674, 0.7472, 0.6], ["O", 0.5839, 0.9719, 0.8042], ["O", 0.8258, 0.0593, 0.7264], ["O", 0.8925, 0.4349, 0.4959], ["O", 0.3427, 0.7311, 0.7847], ["O", 0.8037, 0.8526, 0.5005], ["O", 0.6114, 0.0725, 0.6024], ["Lu", 0.5537, 0.7642, 0.8004], ["Lu", 0.9291, 0.8768, 0.5823], ["Ta", 0.3854, 0.4733, 0.712], ["O", 0.9506, 0.7126, 0.6194], ["H", 0.6233, 0.1635, 0.2347], ["H", 0.5441, 0.204, 0.2746], ["H", 0.2116, 0.0354, 0.2986], ["H", 0.2353, 0.3111, 0.2229], ["H", 0.2454, 0.1653, 0.9072], ["H", 0.1379, 0.4127, 0.8519], ["H", 0.5201, 0.7099, 0.9199], ["H", 0.3802, 0.6885, 0.8939]]}, "structure_after_r2scan": {"lattice_angstrom": [[11.424, 0.0, 0.0], [-5.712, 9.894, 0.0], [0.0, 0.0, 24.223]], "sites_fractional": [["W", 0.1752, 0.6177, 0.0765], ["Se", 0.8421, 0.2825, 0.0087], ["Se", 0.8414, 0.2827, 0.1466], ["W", 0.341, 0.9498, 0.0776], ["Se", 0.0082, 0.617, 0.0079], ["Se", 0.0092, 0.6165, 0.1464], ["W", 0.1745, 0.1143, 0.078], ["Se", 0.8416, 0.783, 0.0091], ["Se", 0.8416, 0.782, 0.1472], ["W", 0.3401, 0.4478, 0.0772], ["Se", 0.0078, 0.1157, 0.0095], ["Se", 0.0074, 0.116, 0.1472], ["W", 0.508, 0.7832, 0.0779], ["Se", 0.1741, 0.4492, 0.008], ["Se", 0.1761, 0.4538, 0.1458], ["W", 0.5098, 0.2826, 0.0774], ["Se", 0.1745, 0.9493, 0.0082], ["Se", 0.1749, 0.9486, 0.1473], ["W", 0.676, 0.6151, 0.0781], ["Se", 0.3409, 0.2808, 0.0087], ["Se", 0.3433, 0.2819, 0.1457], ["W", 0.8403, 0.9486, 0.0783], ["Se", 0.5089, 0.6151, 0.0098], ["Se", 0.507, 0.6141, 0.1461], ["W", 0.6749, 0.1154, 0.0777], ["Se", 0.3426, 0.7847, 0.0083], ["Se", 0.3407, 0.7829, 0.1463], ["W", 0.8424, 0.4499, 0.0775], ["Se", 0.5086, 0.1157, 0.0084], ["Se", 0.5083, 0.1155, 0.1467], ["W", 0.0088, 0.7832, 0.0778], ["Se", 0.6759, 0.4495, 0.0085], ["Se", 0.6758, 0.4489, 0.1468], ["W", 0.0088, 0.2838, 0.078], ["Se", 0.6749, 0.9489, 0.0086], ["Se", 0.6735, 0.9488, 0.1469], ["O", 0.1678, 0.4023, 0.5446], ["Ta", 0.8328, 0.4455, 0.76], ["Lu", 0.2065, 0.8678, 0.471], ["O", 0.0634, 0.0953, 0.7554], ["O", 0.0602, 0.9495, 0.6554], ["O", 0.3373, 0.6693, 0.493], ["O", 0.8798, 0.1917, 0.8186], ["O", 0.7601, 0.9608, 0.6165], ["O", 0.963, 0.5407, 0.813], ["O", 0.7859, 0.8009, 0.6903], ["Ta", 0.6155, 0.862, 0.3067], ["O", 0.6931, 0.2845, 0.8006], ["Lu", 0.9216, 0.7975, 0.3317], ["O", 0.2595, 0.0783, 0.439], ["O", 0.7626, 0.0351, 0.2858], ["Lu", 0.4979, 0.2341, 0.7224], ["Ta", 0.6624, 0.643, 0.5102], ["O", 0.5081, 0.7693, 0.2475], ["O", 0.4578, 0.5654, 0.7757], ["Lu", 0.0377, 0.2778, 0.7565], ["Lu", 0.9072, 0.5336, 0.5701], ["Lu", 0.4717, 0.811, 0.4282], ["O", 0.0212, 0.9957, 0.3002], ["O", 0.7728, 0.5982, 0.3626], ["Ta", 0.2881, 0.7158, 0.5599], ["O", 0.1821, 0.5919, 0.6182], ["O", 0.5494, 0.8231, 0.7083], ["Lu", 0.3928, 0.024, 0.3675], ["O", 0.3565, 0.0559, 0.7622], ["Ta", 0.0359, 0.3684, 0.3704], ["Lu", 0.4135, 0.9125, 0.7329], ["Lu", 0.1914, 0.1636, 0.6623], ["O", 0.9707, 0.507, 0.3821], ["O", 0.4393, 0.9839, 0.4529], ["O", 0.8432, 0.6626, 0.5154], ["O", 0.7214, 0.7807, 0.3218], ["Ta", 0.1116, 0.6722, 0.3531], ["Ta", 0.0465, 0.791, 0.6886], ["O", 0.2762, 0.7977, 0.3893], ["Ta", 0.7198, 0.1355, 0.7806], ["O", 0.2943, 0.096, 0.3112], ["O", 0.1414, 0.4207, 0.4376], ["Ta", 0.8777, 0.9342, 0.7456], ["Lu", 0.8523, 0.5654, 0.4377], ["O", 0.1228, 0.694, 0.5297], ["Lu", 0.9703, 0.3218, 0.4998], ["O", 0.5937, 0.9087, 0.5024], ["Lu", 0.7211, 0.1657, 0.3481], ["Lu", 0.3557, 0.5788, 0.2807], ["O", 0.1067, 0.2529, 0.3515], ["O", 0.5297, 0.9651, 0.3372], ["O", 0.7046, 0.9609, 0.4015], ["O", 0.669, 0.4422, 0.7305], ["O", 0.5351, 0.5858, 0.6663], ["O", 0.5601, 0.67, 0.4515], ["O", 0.9177, 0.5983, 0.7079], ["O", 0.4536, 0.4747, 0.301], ["Lu", 0.731, 0.589, 0.6637], ["Lu", 0.4782, 0.2748, 0.4475], ["O", 0.2218, 0.6446, 0.8969], ["O", 0.1983, 0.1008, 0.8782], ["Lu", 0.1782, 0.9981, 0.8076], ["Lu", 0.9849, 0.1475, 0.2774], ["O", 0.3201, 0.2728, 0.5101], ["Ta", 0.5534, 0.0554, 0.5303], ["O", 0.7057, 0.7155, 0.5892], ["Ta", 0.135, 0.403, 0.622], ["O", 0.0348, 0.7589, 0.4056], ["O", 0.8779, 0.3271, 0.7237], ["Lu", 0.3001, 0.2836, 0.3313], ["Lu", 0.3327, 0.4709, 0.4809], ["Ta", 0.1696, 0.654, 0.8284], ["O", 0.6951, 0.4474, 0.6015], ["O", 0.76, 0.1451, 0.5097], ["O", 0.8781, 0.2452, 0.4119], ["O", 0.6132, 0.1199, 0.7106], ["O", 0.1405, 0.448, 0.8145], ["O", 0.6373, 0.4882, 0.4607], ["O", 0.3616, 0.9064, 0.5515], ["O", 0.4727, 0.7214, 0.8885], ["O", 0.7675, 0.8604, 0.8043], ["O", 0.9975, 0.8468, 0.7558], ["O", 0.293, 0.3758, 0.6298], ["Ta", 0.6137, 0.7913, 0.6405], ["Ta", 0.1446, 0.1126, 0.5002], ["O", 0.0587, 0.7352, 0.2948], ["O", 0.2012, 0.3237, 0.2555], ["O", 0.9857, 0.1195, 0.476], ["O", 0.3962, 0.1978, 0.6458], ["O", 0.2177, 0.8194, 0.6901], ["O", 0.3935, 0.3885, 0.4066], ["Lu", 0.5814, 0.5816, 0.3717], ["O", 0.205, 0.4649, 0.706], ["O", 0.9209, 0.294, 0.3058], ["O", 0.3394, 0.3044, 0.7318], ["O", 0.0308, 0.2329, 0.663], ["O", 0.9413, 0.3506, 0.596], ["Ta", 0.7763, 0.0019, 0.4722], ["O", 0.6821, 0.2759, 0.2751], ["O", 0.1034, 0.1152, 0.5744], ["O", 0.16, 0.8108, 0.8304], ["Lu", 0.7931, 0.157, 0.6472], ["O", 0.5289, 0.2095, 0.5232], ["O", 0.5639, 0.2152, 0.3816], ["O", 0.4963, 0.518, 0.5428], ["O", 0.1769, 0.5494, 0.3261], ["Lu", 0.4817, 0.3334, 0.5803], ["O", 0.4687, 0.7011, 0.3524], ["O", 0.0809, 0.9269, 0.5136], ["O", 0.4606, 0.7541, 0.5995], ["O", 0.5748, 0.9749, 0.8056], ["O", 0.8168, 0.0641, 0.7262], ["O", 0.8861, 0.4436, 0.4939], ["O", 0.3341, 0.7349, 0.7865], ["O", 0.7953, 0.8584, 0.4999], ["O", 0.6046, 0.0814, 0.6017], ["Lu", 0.5441, 0.7669, 0.801], ["Lu", 0.9249, 0.875, 0.5789], ["Ta", 0.3772, 0.477, 0.7118], ["O", 0.9416, 0.7127, 0.6198], ["H", 0.7614, 0.3082, 0.2518], ["H", 0.6792, 0.3554, 0.2865], ["H", 0.1962, 0.0416, 0.3022], ["H", 0.2458, 0.3185, 0.2224], ["H", 0.2244, 0.1853, 0.8957], ["H", 0.1137, 0.4109, 0.8512], ["H", 0.4986, 0.6777, 0.9161], ["H", 0.3719, 0.6896, 0.8949]]}, "definitions": "The barrier for holes is the channel's valence edge less the insulator's, and that for electrons is the insulator's conduction edge less the channel's. By our own rule, the glass's valence edge passes over one filled level for every 20 anions, which in oxides usually puts it 0.2 to 0.7 eV under the highest, and with nitrogen can put it further. Its conduction edge passes over up to as many empty levels that are spread over fewer than ten atoms.", "run_times": ["r²SCAN and HSE06 on the channel in our DFT code, 2 runs (3 to 12 atoms): 24 to 45 s each on 16 vCPUs (AMD EPYC, Intel Xeon).", "melt, quench and vibrations of the glass with PET-MAD, 6 runs (99 atoms): 1,550 to 3,095 s each on 4 vCPUs (AMD EPYC).", "r²SCAN relaxation of the glass in our DFT code, 6 runs (99 atoms): 196 to 558 s each on 16 vCPUs (AMD EPYC, Intel Xeon).", "levels of the glass in our DFT code, once with HSE06 and twice with dielectric-dependent PBE0, 6 runs (99 atoms): 344 to 641 s each on 16 vCPUs (AMD EPYC).", "melt and quench of the film with PET-MAD, 16 runs (128 atoms): 2,063 to 2,522 s each on 4 vCPUs (AMD EPYC).", "relaxation of the sheet on the film with PET-MAD and D3, 16 runs (164 atoms): 469 to 928 s each on 4 vCPUs (AMD EPYC).", "r²SCAN+rVV10 relaxation of the stack in our DFT code, 16 runs (164 atoms): 103 to 261 s each on 16 vCPUs (AMD EPYC)."]}